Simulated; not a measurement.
{"formula": "YSeF", "space_group": "R-3m", "property": "effective masses", "method": {"name": "r²SCAN without spin–orbit coupling or phonons, as the bare bands' conductivity masses, averaged over each edge's carriers at 300 K", "program": "The DFT code and BoltzTraP2 26.3.1", "known_error": "In our tests against HSE06 with spin–orbit coupling, r²SCAN's mean masses were 8% off for the electrons of 12 semiconductors and 13% off for the holes of nine, which were mostly too light."}, "notes": ["A carrier's mass is the harmonic mean over directions.", "The distance to the next band is the least at one k-point, among the states within 0.1 eV of the edge.", "Spin–orbit coupling splits a degenerate valence top, and can make the holes' density-of-states mass lighter.", "Coordinates of k are in the reciprocal axes of the conventional cell.", "The remaining notes are on the crystal's structure and ground state.", "The gap in r²SCAN is typically 20 to 30% too narrow, by our tests."], "caution": "The crystal's structure or ground state is in some doubt; see the notes after the results.", "structure": {"cell": {"a": 4.054, "c": 26.816}, "sites": [["Y", "3a", 0, 0, 0], ["Y", "3b", 0, 0, 0.5], ["Se", "6c", 0, 0, 0.107], ["F", "6c", 0, 0, 0.3226]], "relaxed_in": "r²SCAN", "starting_structure": "a calculated one from the Open Quantum Materials Database"}, "values": {"electron_mass_mₑ": 0.59, "electron_masses_by_direction_mₑ": {"in the ab plane": 0.54, "along c": 0.72}, "electron_density_of_states_mass_mₑ": 1.4, "effective_density_of_conduction_states_at_300_K_per_cm3": 4.4e+19, "conduction_bottom_at": "zone-boundary point k = (0, 0.5, 1)", "distance_to_the_next_conduction_band_eV": 1.55, "hole_mass_mₑ": 0.72, "hole_masses_by_direction_mₑ": {"in the ab plane": 0.55, "along c": 2.0}, "hole_density_of_states_mass_mₑ": 1.3, "effective_density_of_valence_states_at_300_K_per_cm3": 3.6e+19, "valence_top_at": "Γ", "distance_to_the_next_valence_band_eV": 0.0}, "ground_state": {"method": "r²SCAN", "program": "dft", "energy_above_hull_meV_per_atom": 35, "magnetic_order": "none"}, "notes_on_the_results": {"notes": ["Two bands meet at the valence top, to within 5 meV.", "The remaining notes are on the crystal's structure and ground state.", "Another structure of this formula, one from the Materials Project in space group P2_1/m, lies 23 meV per atom below the crystal."]}, "run_times": {"this_property": ["r²SCAN single point with band energies, 4 runs (6 atoms, 100 k-points): from 8 s (bands at 50 k-points) to 17 s (bands at 252 k-points) on 4 vCPUs (AMD EPYC), summing to 54 s.", "r²SCAN single point with band energies, 2 runs (6 atoms, 100 k-points, bands at 320 k-points): 6 to 7 s each on 16 vCPUs (AMD EPYC).", "BoltzTraP2, band interpolation and Boltzmann transport (6 atoms, 3 bands, 583 irreducible k-points): 24 s on 4 vCPUs (AMD EPYC).", "Together these used 8.7 vCPU-minutes."]}}